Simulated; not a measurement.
{"formula": "Sc6SiSe5", "space_group": "C2/m", "property": "relaxed structure and formation energy", "method": {"name": "r²SCAN", "program": "dft", "known_error": "On compounds other than oxides and halides in our tests, it missed measured formation enthalpies by 0.06 eV per atom and volumes by 1.6% on average. Its competing phases and elements may have used any of our builds. Put on one zero, their energies agreed within 0.13 meV per atom in nine of ten, but about one magnetic run in fifty ended in another state."}, "notes": ["A learned potential took the relaxation's first steps, and DFT finished it. No distortion of lower symmetry was looked for, except any that an order of spins or orbitals brings, so the crystal may be unstable against one.", "The hull is built from a list of measured and predicted phases of these elements, in the same method. Most of those were relaxed by a learned potential and then loosely by DFT, which in a few left the potential's cell as it was.", "In our tests the cohesive energies of 22 transition metals missed by 0.4 eV per atom on average, and a compound carries its elements' errors in proportion.", "The states at the Fermi level are averaged over about 0.1 eV.", "A label such as Sc1 counts that element's sites, in the structure's order.", "The formation energy is relative to hcp Sc (ferromagnetic in r²SCAN, unlike the real metal; the moments lower that metal by about 40 meV per Sc atom), diamond Si and trigonal Se.", "Our list of phases has no other structure of this formula, so none was compared."], "values": {"formation_energy_eV_per_atom": -1.703, "energy_above_hull_meV_per_atom": 0, "cohesive_energy_eV_per_atom": 5.16, "band_gap_eV": 0.0, "states_at_fermi_level_per_eV_per_atom": 0.5, "unenhanced_sommerfeld_coefficient_mJ_per_K2_per_mol_of_atoms": 1.19, "density_g_per_cm3": 4.67, "volume_Å3_per_atom": 20.51, "magnetic_order": "none", "dimensions_of_bonding": 3, "is_polar": false, "nearest_neighbours_Å": {"Sc–Si": 2.6, "Sc–Se": 2.73}, "neighbours": {"Sc1": "1 Si at 2.60 Å, 5 Se (2 at 2.74, 2 at 2.77 and 1 at 2.87 Å) and 4 Sc (2 at 3.66 and 2 at 3.69 Å)", "Sc2": "1 Si at 2.60 Å, 5 Se (2 at 2.73, 2 at 2.75 and 1 at 2.85 Å) and 4 Sc (2 at 3.66 and 2 at 3.69 Å)", "Si": "6 Sc at 2.60 Å [octahedron]", "Se1": "6 Sc (4 at 2.73 and 2 at 2.87 Å)", "Se2": "6 Sc (2 at 2.74 and 4 at 2.75 Å)", "Se3": "6 Sc (2 at 2.73, 2 at 2.77 and 2 at 2.85 Å)"}, "lowest_mixture_of_other_formulas": [{"formula": "Sc5SiSe4", "space_group": "I4/m", "share_of_atoms": 0.833, "formation_energy_eV_per_atom": -1.668, "structure_is_from": "Alexandria"}, {"formula": "ScSe", "space_group": "P6_3/mmc", "share_of_atoms": 0.167, "formation_energy_eV_per_atom": -1.836, "structure_is_by_analogy": true}], "energy_above_that_mixture_meV_per_atom": -7}, "structure": {"cell": {"a": 6.697, "b": 11.611, "c": 6.709, "beta": 109.38}, "sites": [["Sc", "4i", 0.236, 0, 0.7616], ["Sc", "8j", 0.2371, 0.1576, 0.2388], ["Si", "2a", 0, 0, 0], ["Se", "2d", 0, 0.5, 0.5], ["Se", "4g", 0, 0.3337, 0], ["Se", "4h", 0, 0.1707, 0.5]], "relaxed_in": "r²SCAN", "before_relaxation": {"source": "a calculated one from the Alexandria database", "space_group": "C2/m", "cell": {"a": 6.71, "b": 11.617, "c": 6.733, "beta": 109.4}, "sites": [["Sc", "4i", 0.2363, 0, 0.7615], ["Sc", "8j", 0.2375, 0.1584, 0.239], ["Si", "2a", 0, 0, 0], ["Se", "2d", 0, 0.5, 0.5], ["Se", "4g", 0, 0.334, 0], ["Se", "4h", 0, 0.1704, 0.5]]}}, "notes_on_the_results": {"notes": ["Through its 5 Se, each Sc shares edges with 8 Sc, and corners with 9 Sc (Sc–Se–Sc 83 to 180°). That count leaves out Si.", "The ScSe in the mixture lies 33 meV per atom below a measured form, which is in space group Fm-3m (COD 1537916).", "The relaxed crystal is itself among the listed phases, one from Alexandria.", "No lower state came from starting with parallel or opposed spins."]}, "run_times": {"relaxation_and_ground_state": ["The learned potential PET-MAD, first guess at the structure, which DFT may not use (12 atoms): 12 s on 4 vCPUs (Intel Xeon).", "r²SCAN single point, 3 runs (12 atoms): from 13 s (135 k-points, light settings) to 40 s (36 k-points, spin-polarised) on 4 vCPUs, summing to 68 s.", "r²SCAN single point, 9 runs: from 7 s to 20 s (both of those: 12 atoms, 135 k-points, spin-polarised, light settings) on 16 vCPUs (AMD EPYC), summing to 1.9 min.", "r²SCAN relaxation (12 atoms, 180 k-points, 4 steps): 12 s on 16 vCPUs (AMD EPYC).", "r²SCAN single point with band energies (12 atoms, 192 k-points, bands at 269 k-points): 19 s on 16 vCPUs (AMD EPYC).", "Together these used 43 vCPU-minutes."]}}